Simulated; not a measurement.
{"formula": "Hf2MoCo", "space_group": "P4/mmm", "property": "orbital make-up of the electronic states", "method": {"name": "r²SCAN, with Löwdin's projections of the states", "program": "our DFT code", "known_error": "In our tests on 61 crystals, our DFT code and VASP agreed within 0.05 eV on a centre and 1 point on a share nine times in ten, but another choice of orbitals often changes a share by 10 to 60% of itself, and typically moves a centre by 0.1 eV, or by 0.3 for an early metal's d and 0.7 for a metal's p."}, "notes": ["Our DFT code projects the states on free atoms' orbitals, made orthogonal by Löwdin's method, and our own script averages over energy, so counts and shares are approximate.", "A shell's centre is the mean energy of the middle 80% of its filled states, over all its element's atoms, and its marks are the means around their 10% and 90% points. Its count includes its share of the bonds, so a formally empty shell has one too.", "Energies are from the Fermi level, and states are counted down to −12 eV, or −17 for Hf 5d and Mo 4d. A shell may have gaps between its marks, so its centre is a mean and needn't be a level. Weight in a distant band can pull a mark far out, and the centre too.", "Densities of states are of both spins, and are converged to about 5%, except beside narrow peaks and in dips. Those at the Fermi level are averaged over about 0.1 eV, so beside a steep edge they take in its tail.", "The rest of the states lies in shells that aren't named, such as most elements' outer s, or in no orbital, as between the atoms. Most metals' empty p shells aren't projected on, so their neighbours' counts and shares take in part of that weight.", "These states are calculated without spin–orbit coupling, which would split Hf 5d.", "The remaining notes are on the crystal's structure and ground state.", "r²SCAN puts the magnetic metals Cr, Fe and Co too low in energy beside many of their compounds, so one that has been made can seem unstable, most of all where that element is among its competing phases.", "r²SCAN can give a metal moments that are too large, or that the real one lacks, and can choose the wrong order."], "values": {"filled_shells": {"Hf 5d": {"electrons_per_atom": 3.0, "centre_eV": -1.95, "lower_mark_eV": -3.8, "upper_mark_eV": -0.4}, "Mo 4d": {"electrons_per_atom": 5.5, "centre_eV": -1.53, "lower_mark_eV": -3.5, "upper_mark_eV": -0.3}, "Co 3d": {"electrons_per_atom": 7.8, "centre_eV": -1.92, "lower_mark_eV": -3.2, "upper_mark_eV": -0.8}}, "states_at_the_fermi_level_per_eV_per_atom": 0.76, "mean_states_per_eV_per_atom_in_ranges_from_the_fermi_level": {"−1.5 to 0 eV": 1.44, "−0.3 to 0 eV": 1.03, "0 to 0.3 eV": 0.7, "0 to 1.5 eV": 0.58}, "shares_at_the_fermi_level_percent": {"Mo 4d": 41, "Hf 5d": 28, "Co 3d": 16, "the rest": 14}, "states_at_the_fermi_level_per_eV_per_atom_of_its_element": {"Hf 5d": 0.43, "Mo 4d": 1.25, "Co 3d": 0.49}}, "structure": {"cell": {"a": 4.567, "c": 3.245}, "sites": [["Hf", "2e", 0, 0.5, 0.5], ["Mo", "1a", 0, 0, 0], ["Co", "1c", 0.5, 0.5, 0]], "relaxed_in": "r²SCAN", "starting_structure": "a calculated one from the Alexandria database"}, "ground_state": {"method": "r²SCAN", "program": "our DFT code", "energy_above_hull_meV_per_atom": 123, "magnetic_order": "antiferromagnetic"}, "notes_on_the_results": {"notes": ["Within 1.5 eV of the Fermi level the density of states, per eV and atom and averaged over about 0.1 eV, is highest (2.07) at −1.35 eV. It stays above half of that from −2.53 to −0.18 eV, which reaches beyond those 1.5 eV. Within 1.5 eV of the Fermi level it is lowest (0.43) at +0.65 eV."]}, "run_times": {"this_property": ["Our DFT code, r²SCAN single point with density of states (8 atoms, 396 k-points, 2,000-point k-mesh for the density of states, spin-polarised): 62 s on 16 vCPUs (Intel Xeon)."]}}